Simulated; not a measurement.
{"formula": "Fe2IrPd", "space_group": "P4/mmm", "property": "magnetocrystalline anisotropy and orbital moments", "method": {"name": "r²SCAN with spin–orbit coupling, in the projected form, by second variation, summed by tetrahedra", "program": "dft", "known_error": "On 20 ferromagnetic metals in our tests, given their measured structures and orders, it had the measured easy direction for 16 and the anisotropy constant within a factor of two for 10, but another order can reverse its sign. r²SCAN has no unique form for spins that can tilt. On 60 random magnets with small cells, in the DFT code but with smearing, older PAW data and coarser k-meshes, the spin–orbit part in its multicollinear form, which we trust less, differed from the projected form's by a median of 21%, and had the other sign for 6. In the projected form, second variation came within 10% of self-consistent runs for 56 of the 58 of those that had both."}, "notes": ["With so heavy an element, second variation can be a third off a self-consistent result.", "The anisotropy is for 0 K, and includes the dipolar energy. We haven't tested the orbital moments against measurements.", "The remaining notes are on the crystal's structure and ground state.", "r²SCAN puts the magnetic metals Cr, Fe and Co too low in energy beside many of their compounds, so one that has been made can seem unstable, most of all where that element is among its competing phases.", "r²SCAN can give a metal moments that are too large, or that the real one lacks, and can choose the wrong order."], "structure": {"cell": {"a": 2.793, "c": 6.956}, "sites": [["Fe", "2g", 0, 0, 0.2414], ["Ir", "1c", 0.5, 0.5, 0], ["Pd", "1d", 0.5, 0.5, 0.5]], "relaxed_in": "r²SCAN", "starting_structure": "a calculated one from the Alexandria database"}, "values": {"anisotropy_constant_MJ_per_m3": -4.37, "anisotropy_energy_meV_per_magnetic_atom": -0.74, "easy_plane_at_right_angles_to": "c", "direction_is_clear_of_the_k_point_error": true, "orbital_moments_μB": {"spins along c": {"Fe": 0.083}, "spins along a": {"Fe": 0.073}}}, "ground_state": {"method": "r²SCAN", "program": "dft", "energy_above_hull_meV_per_atom": 13, "magnetic_order": "antiferromagnetic"}, "notes_on_the_results": {"notes": ["In the calculated order, spins are opposed in all of the Fe–Fe pairs at 2.79 Å and in all at 3.36 Å. The real crystal's pattern can be another.", "Spin–orbit coupling is added to the collinear state by second variation. In r²SCAN the spin moments within atomic spheres are Fe ±3.29 μB.", "The spins lie in the plane at right angles to c. Along c they cost 0.74 meV per magnetic atom more, so K = −4.37 MJ/m³, to within about 0.16 from the k-points and how they are summed.", "In meV per magnetic atom, the energy along a less that along c is made of −0.78 from spin–orbit coupling in second variation with smearing, +0.01 from removing the smearing and +0.03 from the dipolar fields between the atoms (without a sample's shape). Half the change in each element's spin–orbit energy is Fe +0.05, Ir −0.42, Pd −0.28. That splits what two elements cause together equally between them, and would add up to the first part if second order were exact.", "Orbital moments are means over a site's atoms, projected on orthogonalised (Löwdin) atomic orbitals, in second variation, and positive where parallel to the atom's spin.", "The dipolar part is summed over the spin density of the run without spin–orbit coupling. It leaves out each atom's field on itself, taking an atom to be all the points that lie nearest to it.", "In its projected form, r²SCAN sees the spin density only along the direction that is being tested, so a tilt of the spins away from that direction has no exchange field.", "The finest k-mesh has 3,456 points. The directions' energies are summed on it by tetrahedra, which have no smearing but converge more slowly with the k-mesh. The density, the spin and orbital moments and the elements' shares have a Gaussian smearing of 0.1 eV. The PAW data and the cutoff, of 627 eV, are the defaults of the DFT code."]}, "run_times": {"this_property": ["r²SCAN single point (8 atoms, 432 k-points, spin-polarised): 33 s on 4 vCPUs (Intel Xeon).", "NumPy and SciPy, dipolar sum over the spin density: 6 s on 4 vCPUs (Intel Xeon).", "r²SCAN single point with force-theorem magnetic anisotropy, continued from the converged state (8 atoms, 432 k-points, 3,456-point k-mesh for the non-self-consistent bands, spin-polarised): 4.8 min on 4 vCPUs (Intel Xeon).", "Together these used 22 vCPU-minutes."]}}